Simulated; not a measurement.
{"formula": "Ta2RuPt", "space_group": "P4/mmm", "property": "Mössbauer parameters", "of": {"nucleus": "99Ru"}, "method": {"name": "r²SCAN", "program": "dft", "known_error": "In our tests its isomer shifts missed 11 measured ones by 0.06 mm/s on average, of a range of 1.9."}, "notes": ["The parameters are for atoms at rest. Velocities are for the γ ray of 89.4 keV. The coupling is eQVzz, for the excited level's tabulated quadrupole moment Q of +231 mb (Stone, IAEA, INDC(NDS)-0833, 2021).", "The isomer shift is against Ru metal, from the density at the nucleus by a straight line that is fitted to the measured shifts of 11 sites. Four of those are complex ions, which we calculated in salts of our own choice. We haven't compared this nucleus's calculated couplings with measured ones.", "Spin–orbit coupling is left out, which can move the gradients at and beside Ta and Pt. In our tests it moved some heavy elements' by next to nothing, and Bi's in Bi₂Se₃ by over half."], "structure": {"cell": {"a": 4.065, "c": 3.851}, "sites": [["Ta", "2e", 0, 0.5, 0.5], ["Ru", "1a", 0, 0, 0], ["Pt", "1c", 0.5, 0.5, 0]], "relaxed_in": "r²SCAN", "starting_structure": "a calculated one from the Alexandria database"}, "values": {"sites": {"Ru": {"isomer_shift_mm_per_s": -0.08, "quadrupole_coupling_mm_per_s": 0.03, "Vzz_1e21_V_per_m2": 0.43, "asymmetry": 0, "Vzz_axis": "along c"}}}, "ground_state": {"method": "r²SCAN", "program": "dft", "energy_above_hull_meV_per_atom": 49, "magnetic_order": "none"}, "notes_on_the_results": {"notes": ["By Löwdin's projections, Ru's d orbitals hold 7.37 electrons, and dxy + dx²−y² − (dxz + dyz)/2 − dz² is −0.04, with z along the axis of Vzz. These counts move charge from anions to cations, so they compare only between sites with like neighbours, and to about 0.03 electron. A positive imbalance makes Vzz more positive, but uneven p orbitals, which aren't counted, often outweigh it."]}, "run_times": {"this_property": ["r²SCAN single point with electric field gradients (4 atoms, 15,680 k-points): 25 s on 16 vCPUs (Intel Xeon).", "r²SCAN single point with electric field gradients (4 atoms, 5,880 k-points): 23 s on 4 vCPUs (Intel Xeon).", "r²SCAN single point (4 atoms, 3,072 k-points): 16 s on 4 vCPUs (Intel Xeon).", "Together these used 9.3 vCPU-minutes."]}}